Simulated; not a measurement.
{"formula": "RbAgPdCl6", "space_group": "P312", "property": "Bader charges", "method": {"name": "r²SCAN+rVV10, with Bader's analysis of the density", "program": "our DFT code", "known_error": "In our tests on over 100 crystals, our DFT code's and VASP's mean charges of an element differed by 0.01 e in the median, and by about 0.3 e at most, in perchlorates, where our DFT code's match a calculation with all the electrons."}, "notes": ["A Bader charge is not an oxidation state: in a salt it's usually smaller, and in an alloy it also counts how the atoms share the space.", "Our own script averages the atoms' charges, and gives any maximum of the density on a bond between two like atoms of a non-metal or metalloid to those atoms.", "The remaining notes are on the crystal's structure and ground state.", "r²SCAN+rVV10 puts Cu's and Ag's filled d levels too high, so such a compound's gap is typically 1 to 2 eV too narrow, and can close."], "structure": {"cell": {"a": 6.697, "c": 6.797}, "sites": [["Rb", "1a", 0, 0, 0], ["Ag", "1d", "1/3", "2/3", 0.5], ["Pd", "1f", "2/3", "1/3", 0.5], ["Cl", "6l", 0.3907, 0.0418, 0.6985]], "relaxed_in": "r²SCAN+rVV10", "starting_structure": "a calculated one from the Alexandria database"}, "values": {"mean_charges_e": {"Rb": 0.89, "Ag": 0.66, "Pd": 1.06, "Cl": -0.43}, "mean_basin_volumes_Å3": {"Rb": 28.6, "Ag": 19.6, "Pd": 12.7, "Cl": 31.1}}, "ground_state": {"method": "r²SCAN+rVV10", "program": "our DFT code", "energy_above_hull_meV_per_atom": 90, "magnetic_order": "none"}, "notes_on_the_results": {"notes": ["The basins leave out 6% of the cell, where the density is under 0.001 electrons per bohr³."]}, "run_times": {"this_property": ["Our DFT code, r²SCAN+rVV10 single point with Bader charges (9 atoms, 150 k-points): 29 s on 4 vCPUs (Intel Xeon)."]}}